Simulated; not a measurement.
{"formula": "Ca9CdO10", "space_group": "C2/m", "property": "point defect", "of": {"defect": "Co on Cd's site"}, "method": {"name": "r²SCAN supercell at one k-point, searched from several starting structures in PBEsol, relaxed in VASP, given its energies by single points in our DFT code, corrected for its size, and set against HSE06's band edges", "program": "VASP 6.6.1 for the supercells' structures, with our DFT code for their energies, our DFT code for the band edges and the permittivity, and pydefect 0.10.1 for the correction", "known_error": "Twenty-nine levels of Ti to Cu, nearly all in tetrahedral semiconductors, were 0.2 eV from measured ones on average, but both in gaps of over 3.5 eV were 0.8 too high; formation energies were 0.5 eV off for Schottky and Frenkel pairs, nearly all in halides, and a like calculation of neutral oxygen vacancies was 0.8 eV off. All those tests but the oxygen vacancies' had VASP's energies for the supercells, and not our DFT code's. The cells weren't relaxed again in our DFT code, which would usually change the energies only slightly. A capture's relaxation and emission peak are more sensitive to that."}, "notes": ["The remaining notes are on the crystal's structure and ground state.", "The gap in r²SCAN is typically 20 to 30% too narrow, by our tests."], "caution": "Some of these results are doubtful; see the notes after them.", "values": {"host_band_gap_eV": 5.09, "stable_charges": [2, 1, 0, -1], "further_charges_may_be_stable": true, "transition_levels": [{"charges": "+2/+1", "above_valence_band_eV": 0.96, "below_conduction_band_eV": 4.13}, {"charges": "+1/0", "above_valence_band_eV": 1.66, "below_conduction_band_eV": 3.43}, {"charges": "0/-1", "above_valence_band_eV": 3.68, "below_conduction_band_eV": 1.41}], "formation_energy_with_fermi_level_at_valence_band_top_eV": {"+2": -1.73, "+1": -0.77, "0": 0.89, "-1": 4.56}, "formation_energy_with_fermi_level_in_mid_gap_eV": 0.89, "growth_for_these_energies": {"favours_the_defect": "most", "chemical_potentials_from_elements_at_0_K_eV": {"Co": 0.0, "Cd": -0.23}, "in_equilibrium_with": ["elemental Co", "solid Ca₁₀CdO₁₁ (structure by analogy)", "solid Ca₅CdO₆ from OQMD", "solid Co₃O₄ from the Materials Project"]}, "unpaired_electrons": {"+2": 3, "+1": 4, "0": 3, "-1": 2}, "capture_of_a_carrier": {"charge_before": 1, "captures": "electron", "zero_phonon_line_eV": 3.43, "relaxation_energy_eV": 1.28, "mean_phonon_energy_meV": 50, "huang_rhys_factor": 25.4, "classical_barrier_to_nonradiative_capture_eV": 0.91, "emission_peak_if_radiative_eV": 2.16, "emission_width_at_300_K_eV": 0.69}}, "structure": {"cell": {"a": 5.859, "b": 16.909, "c": 5.859, "beta": 109.48}, "sites": [["Ca", "2a", 0, 0, 0], ["Ca", "4g", 0, 0.2006, 0], ["Ca", "4g", 0, 0.4008, 0], ["Ca", "4h", 0, 0.0994, 0.5], ["Ca", "4h", 0, 0.301, 0.5], ["Cd", "2d", 0, 0.5, 0.5], ["O", "4i", 0.2477, 0, 0.7522], ["O", "8j", 0.2481, 0.1006, 0.248], ["O", "8j", 0.2501, 0.1998, 0.75]], "relaxed_in": "r²SCAN", "starting_structure": "a guess, made by putting other elements into another crystal's structure, and relaxing or resizing it with learned potentials"}, "ground_state": {"method": "r²SCAN", "program": "our DFT code", "energy_above_hull_meV_per_atom": 0, "magnetic_order": "none"}, "notes_on_the_results": {"notes": ["Charges from +3 to −1 were calculated, in a supercell of 60 atoms whose images lie 9.6 Å apart. There, at one mean-value k-point, away from Γ, VASP relaxed 29 defect structures with PBEsol, and then, with r²SCAN, the best at each charge that the defect held. A relaxation stops, often at its first step in the second functional, once it is predicted to gain under 4 meV more in the first or 8 meV in the second, and that gain is counted. One that runs out of steps may have up to 50 meV left. The size correction (after Kumagai and Oba) uses a static permittivity of 14.3.", "Aligned by the mean electrostatic potential, HSE06's valence-band top lies 0.70 eV below r²SCAN's, and its conduction-band bottom 0.22 eV above r²SCAN's, whose gap is 4.17 eV with the supercell's settings. Unless it is said below, a deep level stays put while those edges move, so its depth changes by that edge's shift.", "The formation energies and levels are from single points in our DFT code with r²SCAN, at the same k-point, on the structures that VASP relaxed: the perfect cell's and the defect's at charges of +3, +2, +1, 0 and −1. The elements' energies are our DFT code's too, as the chemical potentials are. The structures, the spins, the orbitals that decide which states count and the relaxation that follows a capture are VASP's. So are r²SCAN's own gap and band edges above, and the energy by which the perfect crystal traps a carrier, which therefore compares only roughly with the energies here.", "At a charge of +1, with four unpaired electrons and 77% of the atoms' spin on one Co, it has 6 O at 1.95 to 2.31 Å, where Cd had 6 O at 2.41 Å. At a charge of 0, with three unpaired electrons and 90% of the atoms' spin on one Co, it has 6 O at 2.29 to 2.32 Å, where Cd had 6 O at 2.41 Å. At a charge of +2, with three unpaired electrons and 77% of the atoms' spin on one Co, it has 6 O at 1.82 to 2.41 Å, where Cd had 6 O at 2.41 Å. At a charge of +3, with four unpaired electrons and 65% of the atoms' spin on one Co, it has 6 O at 1.85 to 2.41 Å, where Cd had 6 O at 2.41 Å. At a charge of −1, with two unpaired electrons and 93% of the atoms' spin on one Co, it has 6 O at 2.39 to 2.46 Å, where Cd had 6 O at 2.41 Å.", "At a charge of +1 the defect can capture an electron from the conduction-band bottom, which frees 3.43 eV. The atoms then move, by 2.2 amu^½ Å in mass-weighted distance, and give 1.28 eV to phonons, so the emission peaks at 2.16 eV. Of that relaxation, 0.43 eV is the correction for the cell's size, mostly for the ions' polarisation beyond it. The motion and its forces are only those within the cell. By the forces that set off that motion, the phonons' mean energy is 50 meV, and so the Huang–Rhys factor is 25. That makes the band 0.60 eV wide at half its height in the cold, and 0.69 eV at 300 K. The two states' parabolas cross 0.91 eV up, which is the classical barrier to capture without light. Any error in HSE06's gap passes into these energies. Stiff modes rule the phonons' mean energy, so the Huang–Rhys factor is a lower bound. This isn't the light of a transition within Co's own d or f shells, which wasn't calculated. The electron is taken from its band's edge, though by this method it first traps itself in this crystal, by 0.52 eV, which would lower the zero-phonon line by as much. In our tests in GaN, this method's emission peaks were 0.15 to 0.9 eV too low.", "Where Co has a partly filled d or f shell, its levels are less sure, since r²SCAN misplaces such a shell. The spin isn't settled, since with two unpaired electrons the charge of +3 lies only about 0.01 eV higher than with four.", "At a charge of +3, but for the move of the valence-band top to HSE06's, holes are bound hardly more deeply than in the perfect crystal, if at all, and may lie on the host. So that charge isn't counted. Whether a charge more positive than +2 is stable isn't known, since that turns on an energy that this method can't give.", "These numbers aren't settled, and are only for information. With the Fermi level at the valence-band top, the formation energy came out at −1.84 eV at a charge of +3. Counted from the valence-band top, the runs put the level (+3/+2) at 0.11 eV.", "O₂ is taken as no richer than at 1000 K and 1 bar, and all else is at 0 K. With the Fermi level less than 0.86 eV above the valence-band top, or less than 0.53 eV below the conduction-band bottom, its energy is below zero, so it would form until it had pushed the Fermi level back.", "Only the nearest neighbours are listed, so longer bonds may be left out. HSE06 often makes so wide a gap too narrow, by a few tenths of an eV or, in the widest, by over 2 eV, so levels may lie further from one edge or both than is given, and one just inside the true gap may be missed. The edges' error also passes into the formation energies of charged states, and of those with a shallow or localised carrier."]}, "run_times": {"this_property": ["Our DFT code, r²SCAN single point (20 atoms, 40 k-points): 22 s on 4 vCPUs (Intel Xeon).", "Our DFT code, HSE06 single point with band energies (20 atoms, 24 k-points, bands at 4 k-points): 3.2 min on 16 vCPUs (Intel Xeon).", "Our DFT code, r²SCAN single point with band energies (20 atoms, 75 k-points, bands at 4 k-points): 43 s on 4 vCPUs (Intel Xeon).", "Our DFT code, r²SCAN DFPT Γ-point phonons, permittivity and Born charges with their ground state (20 atoms, 40 k-points, further k-points of its own for the field's response): 29 s on 16 vCPUs (AMD EPYC).", "pydefect, finite-size charge corrections, 30 runs: 2 to 4 s each on 4 vCPUs (AMD EPYC), summing to 89 s.", "Our DFT code, r²SCAN single point, 6 runs (60 atoms, 1 k-point): from 17 s to 1.7 min (spin-polarised) on 4 vCPUs (Intel Xeon), summing to 6.5 min.", "Its runs, timed or not, include those on the perfect crystal, and any on an element, but not those behind its hull of competing phases."]}}